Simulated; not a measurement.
{"formula": "CsEu2F8", "space_group": "Cmmm", "property": "magnetic ordering temperature, exchange couplings and magnons", "method": {"name": "r²SCAN+U (U = 5.4 eV on Eu) linear response, with a classical Monte Carlo", "program": "The DFT code and UppASD 6.0.2", "known_error": "Our tests had too few crystals with such spins to give its error."}, "notes": ["These values belong to the calculated collinear order, which may well not be the real one, and another order would have others.", "In our tests on weakly coupled magnets, this response put near neighbours' couplings up to 4 meV too far in favour of the calculated order, which can be more than europium's whole coupling in a salt.", "The spins are turned slightly, with all the electrons free to relax, and the energy is mapped on E = −Σ J e·e over pairs of unit vectors, so a positive J favours parallel spins.", "The response is on a k-mesh of 540 points, with 122 empty bands and a smearing of 0.1 eV.", "The Curie–Weiss temperature is much rougher than an ordering temperature, and can have the wrong sign where couplings compete.", "An element's sites are numbered as they come in the structure.", "The remaining notes are on the crystal's structure and ground state.", "r²SCAN can make the volume of a compound of divalent Eu 5% too small. It also binds trivalent Eu too weakly, by about 0.6 eV for each Eu atom beyond its usual error, in our test against measurement.", "r²SCAN can choose the wrong magnetic order in a metal."], "caution": "Some of these results are doubtful; see the notes after them.", "structure": {"cell": {"a": 6.989, "b": 11.525, "c": 4.444}, "sites": [["Cs", "2a", 0, 0, 0], ["Eu", "4j", 0, 0.3213, 0.5], ["F", "4i", 0, 0.276, 0], ["F", "4l", 0, 0.5, 0.2491], ["F", "8q", 0.1899, 0.1478, 0.5]], "relaxed_in": "r²SCAN", "starting_structure": "a guess, made by putting other elements into another crystal's structure, and relaxing or resizing it with learned potentials"}, "values": {"curie_temperature_K": null}, "ground_state": {"method": "r²SCAN", "program": "dft", "energy_above_hull_meV_per_atom": 7, "magnetic_order": "ferromagnetic", "kind_of_order_is_decided_in_this_method": false}, "notes_on_the_results": {"notes": ["None of the figures below is given as a value, since its Eu has the moment of the trivalent ion, whose real orbital moment cancels its spin, so that the real crystal may lack the model's spins on Eu.", "An oxide or a halide without a gap is often a false metal, whose couplings can be far from the real crystal's.", "In this calculation it is a metal. Its spins are Eu 5.64 μB, with what they induce around them. The moment on F2 (0.38 μB) counts as induced, and not as a spin.", "The chief couplings in meV, each with the first atom's number of such neighbours: Eu–Eu +0.63 (2 at 3.86 Å), +2.44 (1 at 4.12 Å), +1.36 (2 at 4.44 Å), +1.51 (2 at 6.06 Å), +0.37 (2 at 6.99 Å), +0.40 (2 at 8.89 Å). They are chosen by strength, number and nearness, and the strongest left out is Eu–Eu +0.37 (2 at 9.80 Å).", "All of one atom's couplings add up to: Eu +11.9 meV. The model fades them out between 7 and 14 Å, and each sum is of the faded ones, though the chief couplings are given whole.", "In the model this order is stable against every small turn, so no spiral, canting or other order lies lower.", "In a classical Monte Carlo (UppASD) it orders at 34 K, against 46 K in mean field. The Curie–Weiss temperature is +46 K.", "Magnons, by UppASD's linear spin-wave theory without anisotropy: their band is 5.5 meV wide, and the stiffness D of ħω = Dq² is 17 meV Å², the geometric mean of three principal values that run from 11 to 38. That is an exchange stiffness A of 0.44 pJ/m. The higher magnons would be broadened by the electrons' spin flips.", "The remaining notes are on the crystal's structure and ground state.", "Its Eu has a moment of about 6 μB, which marks it as trivalent, or nearly so. The real trivalent ion has no moment in its ground state, since its orbital moment, which is left out here, cancels its spin. r²SCAN also puts its one empty majority-spin 4f level at or just above the Fermi level, which closes any real gap or makes it far too narrow.", "The magnetic order is undecided, since the lowest states are too close to rank with confidence.", "r²SCAN puts europium's filled 4f states too high, which often closes a gap, and then makes its magnetic order unreliable. In that functional the crystal's electrons nearly fill whole bands, so the real one may well be a semiconductor."]}, "run_times": {"this_property": ["r²SCAN+U single point (11 atoms, 80 k-points, spin-polarised, light settings): 61 s on 4 vCPUs (Intel Xeon).", "r²SCAN+U single point with exchange couplings (11 atoms, 540 k-points, spin-polarised): 23 min on 16 vCPUs (Intel Xeon).", "UppASD, classical Heisenberg Monte Carlo temperature scan with the model's ground state and spin waves (2 spins and 128 couplings per cell, supercells of some thousands of spins): 17 s on 16 vCPUs (Intel Xeon).", "Together these used 6.4 vCPU-hours."]}}